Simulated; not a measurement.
{"formula": "PrFe4P12", "space_group": "Im-3", "property": "relaxed structure and ground state", "method": {"name": "BLYP", "program": "our DFT code", "in_general": "The crystal is relaxed with density functional theory in our DFT code, a plane-wave PAW code, using BLYP, a GGA functional, with spin. DFT starts from a learned potential's guess (PET-MAD or PET-OMat) where that lies near the starting structure, and from the starting structure too where the guess goes far. A few collinear magnetic orders are tried wherever a moment survives, and the relaxation keeps the starting symmetry unless such an order lowers it. All this is at 0 K, for perfectly ordered crystals, without zero-point energy, spin–orbit coupling, a Hubbard U or long-range dispersion forces.", "caveats": ["Holding 4f in the core can leave false steps in formation energy against La and Lu, which keep it in the valence. We haven't measured them in BLYP. A frozen 4f shell overstates the lanthanides' contraction. In our r²SCAN tests against measured cells, insulators' volumes were typically 2% too large with Pr or Nd and 1 to 2% too small with Dy to Tm, against 0.5% too large with Y, La or Lu.", "Our PAW files hold the 4f electrons of Pr in the core, as those of a trivalent ion, so its 4f moments and levels are left out unless a method treats that shell by name."]}, "notes": ["Pr is calculated as trivalent, with its 4f electrons held in the core, so their moment and levels are left out. Its PAW file is pslibrary's, regenerated by Quantum ESPRESSO 7.5's atomic code with an added f projector that was set by agreement with VASP.", "Holding 4f in the core can leave false steps in formation energy against La and Lu, which keep it in the valence. We haven't measured them in BLYP. A frozen 4f shell overstates the lanthanides' contraction. In our r²SCAN tests against measured cells, insulators' volumes were typically 2% too large with Pr or Nd and 1 to 2% too small with Dy to Tm, against 0.5% too large with Y, La or Lu."], "values": {"volume_Å3_per_atom": 15.01, "density_g_per_cm3": 4.79, "formation_energy_eV_per_atom": -0.427, "band_gap_eV": 0.0, "magnetic_order_without_4f_moments": "none"}, "structure": {"cell": {"a": 7.992}, "sites": [["Pr", "2a", 0, 0, 0], ["Fe", "8c", 0.25, 0.25, 0.25], ["P", "24g", 0, 0.1498, 0.3526]], "relaxed_in": "BLYP", "starting_structure": "a measured one from the Crystallography Open Database", "before_relaxation": {"space_group": "Im-3", "cell": {"a": 7.813}, "sites": [["Pr", "2a", 0, 0, 0], ["Fe", "8c", 0.25, 0.25, 0.25], ["P", "24g", 0, 0.1508, 0.3521]]}}, "measured": ["Measured at an unlisted temperature: a = 7.813 Å (Journal of Alloys and Compounds 323, 516, 2001; COD 1526596). The relaxed volume is 7.0% larger. In the measured cell, the relaxed fractional coordinates put every atom within 0.01 Å of its measured place."], "notes_on_the_results": {"notes": ["Relaxed PrFe₄P₁₂: space group Im-3, 17 atoms in the primitive cell, 15.01 Å³ per atom, 4.79 g/cm³", "Neighbours: Pr has 12 P at 3.06 Å [distorted PrP₁₂ icosahedron]. Fe has 6 P at 2.30 Å [FeP₆ octahedron, angles 82 to 98°]. P has 2 Fe at 2.30 Å, 2 P at 2.36 and 2.39 Å and 1 Pr at 3.06 Å. The shortest Pr–Fe distance is 3.46 Å and Fe–Fe 4.00 Å.", "Formation energy: −0.427 eV per atom, from double hcp Pr (space group P6_3/mmc), ferromagnetic bcc Fe (space group Im-3m) and black P (space group Cmce; measured enthalpies start from red P or else from white P, which lies higher).", "Magnetism: no moments. No lower state came from starting with parallel or opposed spins. Pr's 4f moment is left out, since its 4f electrons are held in the core.", "Band gap (BLYP): none, so it is a metal. The density of states at the Fermi level, averaged over about 0.1 eV, is 0.47 per eV per atom."]}, "run_times": {"this_calculation": ["Our DFT code, BLYP single point, 8 runs: from 3 s (17 atoms, 5×5×5 k-mesh, light settings) to 41 s (17 atoms, 4×4×4 k-mesh, spin-polarised) on 4 vCPUs, summing to 1.9 min.", "Our DFT code, BLYP single point, 2 runs (spin-polarised, light settings): 18 s (17 atoms, 5×5×5 k-mesh) and 18 s (34 atoms, 54 k-points) on 16 vCPUs (AMD EPYC).", "Our DFT code, BLYP relaxation (17 atoms, 6×6×6 k-mesh, 6 steps): 24 s on 16 vCPUs (Intel Xeon).", "Our DFT code, BLYP single point with band energies (17 atoms, 6×6×6 k-mesh, bands at 57 k-points): 23 s on 4 vCPUs (Intel Xeon).", "Together these used 25 vCPU-minutes."]}}